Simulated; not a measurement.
{"formula": "Ca3WO6", "space_group": "P2_1/c", "property": "relaxed structure and ground state", "method": {"name": "r²SCAN0", "program": "dft", "in_general": "The crystal is relaxed with density functional theory in a plane-wave PAW code, using r²SCAN0, a hybrid of r²SCAN with a quarter of exact exchange, with spin. DFT starts from a learned potential's guess (PET-MAD or PET-OMat) where that lies near the starting structure, and from the starting structure too where the guess goes far. A few collinear magnetic orders are tried wherever a moment survives, and the relaxation keeps the starting symmetry unless such an order lowers it. All this is at 0 K, for perfectly ordered crystals, without zero-point energy, spin–orbit coupling, a Hubbard U or long-range dispersion forces. Here r²SCAN relaxes each crystal first and searches its magnetic orders. r²SCAN0 then relaxes it again on a coarser k-mesh, and its energy is corrected to the usual mesh by the change that r²SCAN shows between the two. In HSE06, where we tested it, that leaves an error of about 2 meV per atom in an insulator, and up to 20 in a metal. Where both functionals give a crystal no moments and a gap of over 0.15 eV, and r²SCAN shows that the coarser mesh displaces its structure, that is corrected in the same way."}, "structure": {"cell": {"a": 5.509, "b": 5.786, "c": 9.657, "beta": 124.5}, "sites": [["Ca", "2a", 0, 0, 0], ["Ca", "4e", 0.2269, 0.0579, 0.7435], ["W", "2d", 0.5, 0, 0.5], ["O", "4e", 0.168, 0.1755, 0.45], ["O", "4e", 0.2615, 0.7264, 0.4285], ["O", "4e", 0.3907, 0.0541, 0.2761]], "relaxed_in": "r²SCAN0", "starting_structure": "a measured one from the Crystallography Open Database", "before_relaxation": {"space_group": "P2_1/c", "cell": {"a": 5.552, "b": 5.81, "c": 9.728, "beta": 124.61}, "sites": [["Ca", "2a", 0, 0, 0], ["Ca", "4e", 0.2294, 0.0569, 0.7442], ["W", "2d", 0.5, 0, 0.5], ["O", "4e", 0.1676, 0.1755, 0.4505], ["O", "4e", 0.2641, 0.7248, 0.4306], ["O", "4e", 0.387, 0.0526, 0.2746]]}}, "values": {"volume_Å3_per_atom": 12.68, "density_g_per_cm3": 5.24, "formation_energy_eV_per_atom": -3.029, "band_gap_eV": 5.86, "least_direct_gap_eV": 6.07, "magnetic_order": "none"}, "measured": ["Measured at an unlisted temperature: a = 5.552 Å, b = 5.810 Å, c = 9.728 Å and β = 124.61° (Day et al., Journal of Solid State Chemistry, 2011; COD 1563081). The relaxed volume is 1.8% smaller. In the measured cell, the relaxed fractional coordinates put every atom within 0.02 Å of its measured place."], "notes_on_the_results": {"notes": ["Relaxed Ca₃WO₆: space group P2_1/c, 20 atoms in the primitive cell, 12.68 Å³ per atom, 5.24 g/cm³", "Neighbours: Ca1 has 6 O (2 at 2.26, 2 at 2.31 and 2 at 2.32 Å) [CaO₆ octahedron, angles 85 to 95°]. Ca2 has 8 O at 2.31 to 2.97 Å [1 more O at 3.36 Å]. W has 6 O (2 at 1.90, 2 at 1.91 and 2 at 1.92 Å) [WO₆ octahedron]. O1 has 1 W at 1.90 Å and 4 Ca (2 at 2.26 to 2.33 and 2 at 2.68 to 2.75 Å). O2 has 1 W at 1.92 Å and 4 Ca (3 at 2.32 to 2.55 and 1 at 2.97 Å). O3 has 1 W at 1.91 Å and 3 Ca (2 at 2.31 and 1 at 2.37 Å). The shortest Ca–Ca distance is 3.21 Å and Ca–W 3.27 Å.", "Formation energy: −3.029 eV per atom, from fcc Ca (space group Fm-3m), bcc W (space group Im-3m) and O₂ molecules.", "Magnetism: no moments.", "r²SCAN had relaxed the crystal to 12.84 Å³ per atom.", "Band gap (r²SCAN0): 5.86 eV, indirect, from the zone-boundary point k = (0.5, 0, 0) to Γ. The least direct gap is 6.07 eV, at Γ. On this structure r²SCAN's gap is 3.74 eV, and its least direct gap is 3.98 eV. Here k is in the reciprocal axes of the conventional cell."]}, "run_times": {"this_calculation": ["r²SCAN single point, 2 runs (20 atoms): 6 s (12 k-points) and 16 s (36 k-points, spin-polarised) on 4 vCPUs (AMD EPYC).", "r²SCAN single point, 2 runs (20 atoms, 150 k-points): 6 to 8 s each on 16 vCPUs (AMD EPYC).", "r²SCAN relaxation (20 atoms, 36 k-points, 5 steps): 7 s on 16 vCPUs (AMD EPYC).", "r²SCAN0 relaxation (20 atoms, 12 k-points, 5 steps): 20 s on 16 vCPUs (AMD EPYC).", "r²SCAN single point with band energies (20 atoms, 36 k-points, bands at 92 k-points): 10 s on 16 vCPUs (AMD EPYC).", "r²SCAN single point with band energies (20 atoms, 36 k-points, bands at 27 k-points): 11 s on 4 vCPUs (AMD EPYC).", "r²SCAN0 single point with band energies (20 atoms, 24 k-points, bands at 3 k-points): 49 s on 16 vCPUs (Intel Xeon).", "Together these used 29 vCPU-minutes."]}}